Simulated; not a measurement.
{"formula": "TaSi2", "space_group": "P6_422", "property": "relaxed structure and ground state", "method": {"name": "rev-vdW-DF2", "program": "VASP 6.6.1", "in_general": "The crystal is relaxed with density functional theory in VASP, a plane-wave PAW code, using rev-vdW-DF2, a nonlocal van der Waals functional, with spin. DFT starts from a learned potential's guess (PET-MAD or PET-OMat) where that lies near the starting structure, and from the starting structure too where the guess goes far. A few collinear magnetic orders are tried wherever a moment survives, and the relaxation keeps the starting symmetry unless such an order lowers it. All this is at 0 K, for perfectly ordered crystals, without zero-point energy, spin–orbit coupling or a Hubbard U. VASP gives the energies, forces and stresses, and our own optimiser moves the atoms and the cell, with the stress corrected for the finite cutoff."}, "values": {"volume_Å3_per_atom": 14.58, "density_g_per_cm3": 9.0, "formation_energy_eV_per_atom": -0.458, "band_gap_eV": 0.0, "magnetic_order": "none"}, "structure": {"cell": {"a": 4.796, "c": 6.587}, "sites": [["Ta", "3c", 0.5, 0, 0], ["Si", "6i", 0.1592, 0.3184, 0]], "relaxed_in": "rev-vdW-DF2", "starting_structure": "a measured one from the Crystallography Open Database", "before_relaxation": {"space_group": "P6_422", "cell": {"a": 4.784, "c": 6.57}, "sites": [["Ta", "3c", 0.5, 0, 0], ["Si", "6i", 0.159, 0.318, 0]]}}, "measured": ["Measured at an unlisted temperature: a = 4.784 Å and c = 6.570 Å (Materials Research Society Symposia Proceedings 646 N4.3.1, 2001; COD 1532207). The relaxed volume is 0.8% larger. In the measured cell, the relaxed fractional coordinates put every atom within 0.01 Å of its measured place."], "notes_on_the_results": {"notes": ["Relaxed TaSi₂: space group P6_422, 9 atoms in the primitive cell, 14.58 Å³ per atom, 9.00 g/cm³", "Neighbours: Ta has 10 Si (4 at 2.61, 4 at 2.74 and 2 at 2.83 Å) and 4 Ta at 3.25 Å. Si has 5 Si (2 at 2.56, 1 at 2.65 and 2 at 2.83 Å) and 5 Ta (2 at 2.61, 2 at 2.74 and 1 at 2.83 Å).", "Formation energy: −0.458 eV per atom, from bcc Ta (space group Im-3m) and Si (space group Fd-3m).", "Magnetism: no moments. No lower state came from starting with parallel spins.", "Band gap (rev-vdW-DF2): none, so it is a metal. The density of states at the Fermi level, averaged over about 0.1 eV, is 0.36 per eV per atom."]}, "run_times": {"this_calculation": ["VASP, rev-vdW-DF2 single point, 4 runs (9 atoms): from 23 s (48 k-points, spin-polarised, light settings) to 52 s (245 k-points, spin-polarised, light settings) on 16 vCPUs (AMD EPYC), summing to 2.2 min.", "The learned potential PET-OMat, finite-difference Hessian to precondition DFT's relaxation, 2 runs (9 atoms): 12 s each on 4 vCPUs (AMD EPYC).", "VASP, rev-vdW-DF2 relaxation, 2 runs (9 atoms): 88 s (486 k-points, 3 steps) and 99 s (245 k-points, 4 steps) on 16 vCPUs.", "VASP, rev-vdW-DF2 single point with band energies (9 atoms, 384 k-points, bands at 100 k-points): 48 s on 16 vCPUs (AMD EPYC).", "Together these used 99 vCPU-minutes."]}}